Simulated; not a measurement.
{"formula": "AgBr", "space_group": "Fm-3m", "property": "sound speeds, the Debye temperature, and rough estimates of the thermal conductivity", "method": {"name": "Christoffel's equation for sound, starting from the crystal as relaxed in PBE+D3", "program": "dft", "run_in": "PBE+D3", "by_quantity": ["Debye temperature, longitudinal speed of sound, transverse speed of sound: PBE+D3, from the elastic constants"], "in_general": "The elastic constants, from strained cells in the ground state's own method, give the speeds and the Debye temperature. Cahill's model gives the conductivity of a glass, and Slack's formula a rough one for the crystal, with no scattering calculated and the anharmonicity guessed from Poisson's ratio. In our test on 51 measured crystals, with r²SCAN's elastic constants, Slack's was typically off by a factor of 2.6, either way. The ground state's own program gives the stresses. Our own scripts fit the elastic constants to them, and apply the published formulas."}, "values": {"longitudinal_sound_speed_of_a_polycrystal_in_km/s": 3.03, "shear_sound_speed_of_a_polycrystal_in_km/s": 1.24, "Debye_mean_of_the_sound_speeds_in_km/s": 1.37, "highest_sound_speed_in_any_direction_in_km/s": 3.32, "lowest_sound_speed_in_any_direction_in_km/s": 0.99, "acoustic_impedance_of_a_polycrystal_in_MRayl": 20.1, "Debye_temperature_from_the_elastic_constants_in_K": 142, "least_lattice_thermal_conductivity_at_300_K_by_Cahill's_model_in_W/(m_K)": 0.36, "lattice_thermal_conductivity_at_300_K_by_Slack's_formula_in_W/(m_K)": 0.7}, "structure": {"cell": {"a": 5.732}, "sites": [["Ag", "4a", 0, 0, 0], ["Br", "4b", 0.5, 0.5, 0.5]], "relaxed_in": "PBE+D3", "starting_structure": "a measured one from the Crystallography Open Database"}, "notes_on_the_results": {"notes": ["Sound, from the elastic constants by the DFT code's PBE+D3: in a polycrystal 3.03 km/s lengthwise and 1.24 in shear, from a bulk modulus of 47.1 GPa, a shear modulus of 10.2 GPa and a density of 6.62 g/cm³. Its acoustic impedance is 20.1 MRayl.", "The three waves' speeds in km/s are 3.32, 0.99 and 0.99 along a. Over all directions they range from 0.99 to 3.32.", "Debye temperature: 142 K, from a mean speed of 1.37 km/s, which is over the single crystal's directions and weights the slowest waves most.", "Cahill's model gives 0.36 W/(m K) at 300 K for the conductivity that its lattice would have as a glass, which is roughly the least that it could have.", "Slack's formula gives 0.7 W/(m K) at 300 K, for 2 atoms in the primitive cell and a Grüneisen parameter of 2.61, which is only guessed from Poisson's ratio, 0.40. No scattering of phonons was calculated."]}, "run_times": {"this_calculation": ["PBE+D3 relaxation in a fixed cell for the elastic constants, 2 runs (2 atoms, 10×10×10 k-mesh, 1 step): 2 s each on 4 vCPUs (Intel Xeon)."]}}